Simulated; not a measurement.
{"formula": "Sr2GaSiP", "space_group": "P2_1/m", "property": "point defect", "of": {"defect": "O on P's site"}, "method": {"name": "r²SCAN+rVV10 supercell at one k-point, searched from several starting structures in PBEsol, corrected for its size, and set against HSE06's band edges", "program": "VASP 6.6.1, with our DFT code for the band edges and the permittivity, and pydefect 0.10.1 for the correction"}, "notes": ["Charges from +1 to −1 were calculated, in a supercell of 50 atoms whose images lie 10.9 Å apart. There, at one mean-value k-point, away from Γ, VASP relaxed eleven defect structures with PBEsol, and then, with r²SCAN+rVV10, the best at each charge that the defect held. A relaxation stops, often at its first step in the second functional, once it is predicted to gain under 4 meV more in the first or 8 meV in the second, and that gain is counted. One that runs out of steps may have up to 50 meV left. The size correction (after Kumagai and Oba) uses a static permittivity of 17 to 26 by axis.", "Only the nearest neighbours are listed, so longer bonds may be left out."], "caution": "Some of these results are doubtful; see the notes after them.", "structure": {"cell": {"a": 7.446, "b": 4.199, "c": 9.317, "beta": 107.5}, "sites": [["Sr", "2e", 0.1842, 0.25, 0.4029], ["Sr", "2e", 0.231, 0.25, 0.964], ["Ga", "2e", 0.5024, 0.25, 0.7344], ["Si", "2e", 0.68, 0.25, 0.3004], ["P", "2e", 0.823, 0.25, 0.8232]], "relaxed_in": "r²SCAN+rVV10", "starting_structure": "a calculated one from the Alexandria database"}, "values": {"host_band_gap_eV": 0.44, "stable_charges": [1, 0], "further_charges_may_be_stable": true, "transition_levels": [{"charges": "+1/0", "above_valence_band_eV": 0.43, "below_conduction_band_eV": 0.01, "kind": "shallow donor"}], "formation_energy_with_fermi_level_at_valence_band_top_eV": {"+1": 0.65, "0": 1.07}, "formation_energy_with_fermi_level_in_mid_gap_eV": 0.87, "growth_for_these_energies": {"favours_the_defect": "most", "chemical_potentials_from_elements_at_0_K_eV": {"O": -5.38, "P": -1.78}, "in_equilibrium_with": ["the phases into which the crystal would decompose, in its place", "solid Sr₃P₂ from the Materials Project", "solid SrGaSi from the Materials Project", "solid Sr₂Ga₃Si from OQMD", "solid Sr₄SiP₄ from the Materials Project", "solid Sr₄P₂O from the Materials Project"]}}, "ground_state": {"method": "r²SCAN+rVV10", "program": "our DFT code", "energy_above_hull_meV_per_atom": 102, "magnetic_order": "none"}, "notes_on_the_results": {"notes": ["Aligned by the mean electrostatic potential, HSE06's valence-band top lies 0.21 eV below r²SCAN+rVV10's, and its conduction-band bottom 0.11 eV above r²SCAN+rVV10's, whose gap is 0.12 eV with the supercell's settings. Unless it is said below, a deep level stays put while those edges move, so its depth changes by that edge's shift.", "The level (+1/0) is shallow: no deeper state of its electron was found by a search that began in PBEsol, and a hydrogen-like model with a calculated band mass of 0.42 free-electron masses binds it by roughly 0.013 eV.", "At a charge of +1, it has 1 Ga at 1.95 Å and 3 Sr at 2.58 to 2.61 Å, where P had 1 Ga at 2.28 Å and 5 Sr at 2.92 to 3.00 Å (of which 2 Sr are now 3.26 Å away), and lies 0.3 Å off the site.", "These energies put the crystal 102 meV per atom above its competing phases of other formulas, so it is taken as level with them, which narrows the chemical potentials' range or fixes them.", "At a charge of −1 the extra electrons spread widely from each of the search's usual starting structures that settled in PBEsol, whose conduction band lies too low. So three distorted starting structures were relaxed again at a k-point where that band lies 0.25 eV higher. None gave a settled structure with those electrons localised in the gap. A DX centre isn't ruled out.", "With the Fermi level at the valence-band top, the formation energy is 1.74 eV at a charge of −1. By these runs that charge is never stable, and in a larger cell the defect may not keep it.", "O₂ is taken as no richer than at 1000 K and 1 bar, and all else is at 0 K. No growth is in equilibrium with so unstable a crystal. Its own atoms' chemical potentials are on average 0.10 eV higher than those that are used, and one element's may be many times that, which would shift the formation energies, but not the levels.", "The remaining notes are on the crystal's structure and ground state.", "In r²SCAN+rVV10, a gap as narrow as this crystal's is often half the real one, or less."], "on_the_method": {"known_error": "Twenty donors' levels were 0.15 eV from measured ones on average, but the seven deeper than 0.1 eV were 0.4 off and the worst 1.4; formation energies were 0.5 eV off for Schottky and Frenkel pairs, nearly all in halides, and a like calculation of neutral oxygen vacancies was 0.8 eV off."}}, "run_times": {"this_property": ["Our DFT code, r²SCAN single point, 2 runs (10 atoms): 6 s (36 k-points) and 14 s (144 k-points) on 4 vCPUs (AMD EPYC).", "Our DFT code, r²SCAN single point with band energies (10 atoms, 90 k-points, bands at 157 k-points): 9 s on 16 vCPUs (AMD EPYC).", "Our DFT code, r²SCAN single point with band energies, 2 runs (10 atoms): 15 s (90 k-points, bands at 35 k-points) and 36 s (72 k-points, bands at 4 k-points) on 4 vCPUs.", "Our DFT code, HSE06 single point with band energies, 4 runs (10 atoms, 70 k-points): from 1.9 min (bands at 4 k-points) to 9.0 min (bands at 8 k-points) on 16 vCPUs, summing to 18 min.", "Our DFT code, r²SCAN DFPT Γ-point phonons, permittivity and Born charges with their ground state (10 atoms, 144 k-points, further k-points of its own for the field's response): 3.4 min on 16 vCPUs (AMD EPYC).", "pydefect, finite-size charge corrections, 9 runs: 2 s each on 4 vCPUs (AMD EPYC), summing to 18 s.", "Its runs, timed or not, include those on the perfect crystal, and any on an element, but not those behind its hull of competing phases."]}}